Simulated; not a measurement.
{"formula": "Ti3Au4Sn4", "space_group": "I-42m", "property": "orbital make-up of the electronic states", "method": {"name": "r²SCAN, with Löwdin's projections of the states", "program": "our DFT code", "known_error": "In our tests on 61 crystals, our DFT code and VASP agreed within 0.05 eV on a centre and 1 point on a share nine times in ten, but another choice of orbitals often changes a share by 10 to 60% of itself, and typically moves a centre by 0.1 eV, or by 0.3 for an early metal's d and 0.7 for a metal's p."}, "notes": ["Our DFT code projects the states on free atoms' orbitals, made orthogonal by Löwdin's method, and our own script averages over energy, so counts and shares are approximate.", "A shell's centre is the mean energy of the middle 80% of its filled states, over all its element's atoms, and its marks are the means around their 10% and 90% points. Its count includes its share of the bonds, so a formally empty shell has one too.", "Energies are from the valence-band top, and states are counted down to −12 eV, or −17 for Ti 3d, Sn 5s and Sn 5p. A shell may have gaps between its marks, so its centre is a mean and needn't be a level. Weight in a distant band can pull a mark far out, and the centre too.", "The shares of the highest filled and the lowest empty state are means over any states that are degenerate with them. Those within 0.3 eV can differ, since a flatter band nearby can outweigh that state.", "The rest of the states lies in shells that aren't named, such as most elements' outer s, or in no orbital, as between the atoms. Most metals' empty p shells aren't projected on, so their neighbours' counts and shares take in part of that weight.", "These states are calculated without spin–orbit coupling, which would split Au 5d and Sn 5p.", "The remaining notes are on the crystal's structure and ground state.", "In an intermetallic compound, boride, carbide or silicide of a transition metal, the gap in r²SCAN can be too wide as well as too narrow."], "values": {"filled_shells": {"Ti 3d": {"electrons_per_atom": 2.8, "centre_eV": -1.73, "lower_mark_eV": -5.8, "upper_mark_eV": -0.3}, "Au 5d": {"electrons_per_atom": 9.5, "centre_eV": -5.6, "lower_mark_eV": -6.4, "upper_mark_eV": -4.5}, "Sn 5s": {"electrons_per_atom": 1.5, "centre_eV": -7.51, "lower_mark_eV": -9.4, "upper_mark_eV": -3.1}, "Sn 5p": {"electrons_per_atom": 3.1, "centre_eV": -2.76, "lower_mark_eV": -6.2, "upper_mark_eV": -0.7}}, "shares_within_0.3_eV_of_the_valence_band_top_percent": {"Ti 3d": 66, "Sn 5p": 23, "Au 5d": 2, "Sn 5s": 1, "the rest": 8}, "shares_within_0.3_eV_of_the_conduction_band_bottom_percent": {"Ti 3d": 73, "Sn 5p": 15, "Au 5d": 9, "the rest": 3}, "shares_of_the_highest_filled_state_percent": {"Ti 3d": 68, "Sn 5p": 21, "Au 5d": 2, "the rest": 8}, "shares_of_the_lowest_empty_state_percent": {"Ti 3d": 65, "Sn 5p": 22, "Au 5d": 11, "the rest": 2}}, "structure": {"cell": {"a": 6.283, "c": 12.554}, "sites": [["Ti", "2a", 0, 0, 0], ["Ti", "4d", 0, 0.5, 0.25], ["Au", "8i", 0.2337, 0.2337, 0.1288], ["Sn", "4c", 0, 0.5, 0], ["Sn", "4e", 0, 0, 0.2687]], "relaxed_in": "r²SCAN", "starting_structure": "a calculated one from the Open Quantum Materials Database"}, "ground_state": {"method": "r²SCAN", "program": "our DFT code", "energy_above_hull_meV_per_atom": 0, "magnetic_order": "none"}, "run_times": {"this_property": ["Our DFT code, r²SCAN single point with density of states (11 atoms, 5×5×5 k-mesh, 10×10×10 k-mesh for the density of states): 39 s on 16 vCPUs (Intel Xeon)."]}}